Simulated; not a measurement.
{"material": "amorphous As₆Se₉₄", "nominal_atomic_percent": {"As": 6.0, "Se": 94.0}, "how_its_cells_were_made": "A learned potential (a NEP) cooled 6 melts of about 100 atoms (starting temperature 1200 K) at 0.7 K/ps, under 0.3 GPa, and another, PET-MAD, annealed them. VASP, in r²SCAN+rVV10 without spin, then relaxed each glass's atoms and volume at 0 K. The melts were cooled under a load, which was chosen to bring six trial glasses near their measured densities. So fast a quench leaves more disorder than a real glass has, and the composition may really crystallise or unmix.", "cell": "Number 3 of 6. One cell's values scatter about the glass's.", "atoms_in_the_cell": {"As": 6, "Se": 94}, "structure": {"method": "A learned potential's quench, last relaxed in r²SCAN+rVV10 by our DFT code.", "cubic_cell_side_angstrom": 14.511, "positions_angstrom": {"As": [[4.67, 13.4, 7.39], [2.01, 2.83, 13.51], [13.0, 13.42, 10.47], [4.48, 7.92, 3.94], [1.97, 0.41, 11.02], [12.84, 7.42, 14.09]], "Se": [[8.22, 2.05, 11.45], [5.79, 8.65, 11.18], [9.43, 13.4, 9.56], [13.17, 11.4, 11.81], [2.64, 8.92, 9.09], [9.38, 8.86, 13.31], [10.12, 9.32, 5.63], [14.12, 14.08, 4.32], [2.55, 4.09, 7.17], [6.18, 6.15, 3.66], [8.37, 2.74, 13.7], [9.0, 3.73, 4.21], [11.71, 7.15, 2.96], [9.42, 10.66, 11.82], [2.59, 3.52, 1.24], [10.89, 14.37, 11.19], [6.32, 0.67, 11.27], [4.27, 3.34, 12.86], [6.33, 13.66, 5.66], [7.06, 3.76, 8.69], [7.2, 5.7, 12.73], [11.26, 0.29, 6.53], [11.28, 5.15, 1.77], [5.72, 2.01, 1.61], [1.72, 13.42, 9.32], [14.02, 0.3, 12.18], [0.59, 12.99, 2.4], [2.6, 6.74, 3.01], [10.59, 7.65, 8.64], [7.0, 6.98, 0.14], [1.45, 9.27, 0.62], [8.99, 4.74, 2.09], [5.4, 6.31, 11.32], [2.39, 1.93, 7.89], [0.02, 6.41, 5.49], [11.61, 10.28, 4.11], [2.5, 10.2, 11.0], [7.79, 12.29, 12.43], [1.34, 6.94, 9.47], [13.78, 2.38, 2.07], [0.46, 1.7, 4.04], [10.03, 0.03, 4.42], [9.0, 2.66, 7.91], [4.06, 7.46, 6.29], [9.99, 1.42, 0.22], [12.44, 7.03, 11.76], [7.59, 9.35, 2.59], [2.66, 12.91, 6.1], [0.17, 8.74, 13.25], [11.23, 9.86, 9.12], [13.11, 11.4, 5.54], [2.99, 5.3, 9.22], [0.5, 3.79, 10.78], [5.2, 11.06, 7.69], [12.43, 3.42, 13.53], [12.23, 6.56, 5.19], [12.88, 2.51, 11.55], [6.89, 10.99, 1.06], [13.56, 3.17, 6.89], [13.41, 11.71, 1.5], [6.07, 11.68, 10.94], [2.99, 7.45, 0.8], [8.56, 11.07, 5.8], [10.66, 5.51, 11.6], [12.37, 4.44, 8.55], [4.62, 1.89, 3.71], [4.05, 9.28, 12.6], [8.81, 14.33, 1.52], [7.22, 11.32, 8.82], [12.02, 13.07, 0.08], [0.89, 8.57, 5.04], [5.39, 14.43, 0.61], [2.9, 13.31, 12.56], [3.3, 11.12, 4.75], [10.41, 4.44, 7.26], [9.19, 6.9, 10.36], [6.27, 4.59, 6.63], [6.26, 1.45, 5.33], [4.53, 11.05, 1.22], [3.04, 14.41, 0.12], [5.65, 5.48, 1.51], [0.46, 4.35, 1.85], [14.48, 1.36, 8.0], [13.46, 10.01, 9.95], [0.94, 4.89, 12.73], [4.09, 12.54, 2.95], [10.87, 12.87, 7.77], [4.61, 2.22, 10.81], [9.85, 12.39, 0.58], [6.29, 6.94, 6.86], [6.72, 10.1, 4.62], [14.36, 9.82, 6.75], [11.17, 9.11, 0.3], [10.75, 2.14, 3.84]]}}, "density": {"method": "The volume that VASP's r²SCAN+rVV10 gave after the learned potential's quench.", "known_error": "It was about 4% under the measured density in 32 chalcogenide glasses and films.", "g_per_cm3": 4.28}, "thermal_conductivity": {"method": "Calculated by the harmonic theory of Allen and Feldman, in r²SCAN+rVV10 without spin, by our plane-wave PAW DFT code. That relaxed the cell's atoms again at its volume, to 0.003 eV/Å, and found its force constants by perturbation theory, at 300 eV and Γ. They were interpolated to 4×4×4 wavevectors, with the long-ranged forces of the Born charges. A mode's diffusivity sums its couplings to the others by the heat flux, and we gave that sum's delta function a Gaussian's standard deviation of 0.34 meV, which is four spacings of the lower half of the modes. The modes have Bose–Einstein statistics, and the structure is frozen at every temperature. Anharmonicity, the long free paths of sound waves, any electrons' heat and a film's interfaces are left out.", "known_error": "It usually reads low, and it failed its check on changes. For about 35 chalcogenide glasses and films at room temperature, it gave a median of about 0.75 of the measured value, and 0.6 to 1.15 for eight in ten. Most bulk selenides read about 0.7, as did Ge₂Sb₂Te₅, the best-measured film, while one laboratory's films and two Te-rich glasses mostly read high. It followed the changes among bulk Ge–Ga–Se glasses, but among like tellurides it did worse than assuming none. Other temperatures are unchecked, and many such glasses soften or crystallise below 600 K.", "at_300_k_w_per_m_k": 0.139, "along_x_y_and_z_at_300_k_w_per_m_k": [0.157, 0.125, 0.133], "by_temperature_w_per_m_k": {"100 K": 0.128, "150 K": 0.134, "200 K": 0.137, "250 K": 0.138, "300 K": 0.139, "400 K": 0.139, "500 K": 0.14, "600 K": 0.14}}, "dielectric_response": {"method": "Perturbation theory in r²SCAN+rVV10 by our DFT code, on one shifted k-point, with the ions' part from the harmonic modes at Γ. One soft mode can dominate that part in a cell.", "known_error": "These weren't checked against measurements, and defect levels in a quenched cell's gap can inflate them. In 99 chalcogenide cells the electronic constant was a median 6% above that of a method in VASP, and the static one 9%.", "electronic_dielectric_constant": 7.8, "static_dielectric_constant": 9.49, "mean_born_charges_e": {"As": 1.59, "Se": -0.1}}, "run_times": ["r²SCAN+rVV10 relaxation, perturbation theory with a field and Allen–Feldman sums in our DFT code (100 atoms): 1,406 s on 16 vCPUs (AMD EPYC)."]}